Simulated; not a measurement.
{"fragment": "OOH", "formula": "HO2", "covered_by": "(MeCp)*, 3 in the cell, or 1.9 a nm²", "abbreviations": {"MeCp": "methylcyclopentadienyl, C6H7"}, "face": "Ru(0001)", "about": "Part of a network of reactions for the thermal atomic layer deposition of Ru on itself. The slab was cut from the crystal at rev-vdW-DF2's lattice (a = 2.711, c = 4.276 Å), and is 6.4 Å thick, with its lowest 50% of atoms held. In rev-vdW-DF2's tests of this slab with Cl, CO and an adatom, a finer k-mesh than the energies' moved an energy of adsorption by up to 0.01 eV (0.5%), a wider cell (where the site was the same) by 0.01 eV (0.6%), and more held layers by 0.07 eV (3.3%), where the percentages are of those energies' mean size.", "method": "Plane-wave PAW DFT in our DFT code. rev-vdW-DF2 made the structures and vibrations, from starts that learned potentials proposed, and r²SCAN+rVV10, optB88-vdW and RPBE are single points on those structures. optB88-vdW is close kin to rev-vdW-DF2, so their agreement shows little. RPBE has no dispersion, so it binds large fragments too weakly, to the slab and to each other. A star marks what is adsorbed. Energies are electronic, with no zero-point energy unless they say so. PET-MAD ran with D3 dispersion. The slab is Ru100, with its lowest 50 atoms held, in a cell of 1.59 nm² by 22.5 Å, with a dipole correction. Its k-mesh is 2×2 shifted for structures and 3×3 shifted for energies, which are extrapolated from a Gaussian smearing of 0.2 eV. Each energy had a search for lower electronic states. rev-vdW-DF2's also tested for a magnet, and the other methods have spin only where it found one. In a bond or a structure the slab's atoms are marked (s) and the layer's (l), and z is from the slab's highest atom under the layer alone. Atoms count as bonded within 1.22 times the sum of their covalent radii plus 0.1 Å, and hollows of different stacking aren't told apart. The layer's copies are spectators, and whatever the equation names is added to them. Every structure has that same count, which stay whole on the slab but are arranged anew, and its energy is taken against the layer alone, as its own search arranged it, which needn't be the lowest way. What is added can squeeze the spectators into the rest of a small cell, which can cost more than on a wide face at this coverage. Only a metal atom that is added, bare or in a complex, may bond to spectators, and not if one of its ligands is their like. Any other bond to one counts as another species, and so as another step. Whether such a layer would form, or last at a process's temperature, isn't tested here.", "the_layer_alone_in_rev-vdW-DF2": {"copies_by_their_bonds": {"C to 1 Ru (×5)": 2, "C to 1 Ru (×4); C to 2 Ru": 1}}, "known_errors": ["Against 9 binding energies of H, O and small molecules on Ru, Rh and Ir, derived from measurements, the mean absolute error was 0.33 eV (29% of the mean size) in rev-vdW-DF2, 0.49 (43%) in r²SCAN+rVV10, 0.33 (29%) in optB88-vdW and 0.29 (25%) in RPBE. In rev-vdW-DF2, all of them were too strong. RPBE's error is mostly that of NH₃ and two alkanes, which it binds too weakly or not at all. In rev-vdW-DF2, 7 differences between them of over 0.2 eV (0.61 on average) were 25% off, and 100% had the right sign. So rev-vdW-DF2 missed our pass mark (0.2 eV and 25%, with differences under 50% off and 85% right in sign). Trends between faces are barely tested. No measured case had a halogen, a precursor or a large ligand, or was on Mo or a compound.", "That check is of clean faces. Among spectators only two values were checked, water's binding among O on Ru and CO's barrier to burning among O on Rh (with 0.44 of a layer, against the measured 0.5), and the mean absolute error was 0.18 eV (20% of the mean size) in rev-vdW-DF2, 0.33 (37%) in r²SCAN+rVV10, 0.18 (21%) in optB88-vdW and 0.27 (30%) in RPBE. These are too few for a pass.", "A lower arrangement may exist. A fragment that is no step's reactant has seldom had such a start.", "Of 161 random states and tops on covered faces, a search twice as long from another seed found one lower by over 0.1 eV for 29 (18%), by 1.12 eV at most, and only a higher one for 25. It found one for 1 of the 2 that had none.", "In 14 random cases with no spin in the narrower cells, VASP's r²SCAN+rVV10 gave the saddles' heights over their two ends within 0.008 eV of this program's on average (1.0% of their mean size), and 0.04 eV at worst."], "search": "The learned potential PET-MAD relaxed 69 starts, and then 48 changes to the lowest. Some were set aside, as it broke up (54 starts); a spectator broke up (8 starts); it bonded to a spectator (1 start). Another learned potential relaxed the lowest again. DFT relaxed 3 of the proposed structures.", "outcome": "No minimum was found in which it and the layer both stay whole, with no bond between them that would count as another species. In rev-vdW-DF2 the lowest of the starts that broke gave OH* + O*.", "run_times": ["a search for a fragment's layers with the learned potential PET-MAD (217 atoms): 6,153 s on 16 vCPUs (AMD EPYC).", "anneals by molecular dynamics, and relaxations with a learned potential, and not DFT (139 atoms): 61 s on one shared H100.", "relaxations with a learned potential, and not DFT, 2 runs (139 to 142 atoms): 2 s each on one shared H100.", "rev-vdW-DF2 relaxation of a slab in our DFT code, 7 runs (139 to 142 atoms): 289 to 1,348 s each on 16 vCPUs (AMD EPYC, Intel Xeon).", "rev-vdW-DF2 single point on a slab in our DFT code, with a search for lower electronic states, 3 runs (139 atoms): 71 to 1,580 s each on 16 vCPUs (AMD EPYC, Intel Xeon).", "a search for a fragment's poses with the learned potential PET-MAD (103 atoms): 250 s on 16 vCPUs (Intel Xeon).", "a search for a fragment's poses among spectators with the learned potential PET-MAD (142 atoms): 885 s on 16 vCPUs (Intel Xeon).", "r²SCAN+rVV10 single point on a slab in our DFT code, with a search for lower electronic states (139 atoms): 377 s on 16 vCPUs (AMD EPYC).", "optB88-vdW single point on a slab in our DFT code, with a search for lower electronic states (139 atoms): 137 s on 16 vCPUs (Intel Xeon).", "RPBE single point on a slab in our DFT code, with a search for lower electronic states (139 atoms): 64 s on 16 vCPUs (AMD EPYC)."]}